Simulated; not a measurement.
{"formula": "Rb4AgAuP2", "space_group": "C2/m", "property": "Bader charges", "method": {"name": "r²SCAN+rVV10, with Bader's analysis of the density", "program": "our DFT code", "known_error": "In our tests on over 100 crystals, our DFT code's and VASP's mean charges of an element differed by 0.01 e in the median, and by about 0.3 e at most, in perchlorates, where our DFT code's match a calculation with all the electrons."}, "notes": ["A Bader charge is not an oxidation state: in a salt it's usually smaller, and in an alloy it also counts how the atoms share the space.", "Our own script averages the atoms' charges, and gives any maximum of the density on a bond between two like atoms of a non-metal or metalloid to those atoms.", "The values leave out spin–orbit coupling.", "The remaining notes are on the crystal's structure and ground state.", "The gap in r²SCAN+rVV10 is typically 20 to 30% too narrow, by our tests."], "structure": {"cell": {"a": 7.737, "b": 10.207, "c": 6.114, "beta": 90.44}, "sites": [["Rb", "8j", 0.1426, 0.3294, 0.7475], ["Ag", "2a", 0, 0, 0], ["Au", "2c", 0, 0, 0.5], ["P", "4i", 0.2433, 0, 0.7479]], "relaxed_in": "r²SCAN+rVV10", "starting_structure": "a calculated one from the Open Quantum Materials Database"}, "values": {"mean_charges_e": {"Rb": 0.73, "Ag": -0.16, "Au": -0.55, "P": -1.11}, "mean_basin_volumes_Å3": {"Rb": 28.1, "Ag": 27.9, "Au": 31.7, "P": 34.6}}, "ground_state": {"method": "r²SCAN+rVV10", "program": "our DFT code", "energy_above_hull_meV_per_atom": 0, "magnetic_order": "none"}, "run_times": {"this_property": ["Our DFT code, r²SCAN+rVV10 single point with Bader charges (8 atoms, 150 k-points): 29 s on 4 vCPUs (Intel Xeon)."]}}